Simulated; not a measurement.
{"formula": "CaAgCl3", "space_group": "C2/m", "property": "orbital make-up of the electronic states", "method": {"name": "r²SCAN+rVV10, with Löwdin's projections of the states", "program": "our DFT code", "known_error": "In our tests on 61 crystals, our DFT code and VASP agreed within 0.05 eV on a centre and 1 point on a share nine times in ten, but another choice of orbitals often changes a share by 10 to 60% of itself, and typically moves a centre by 0.1 eV, or by 0.3 for an early metal's d and 0.7 for a metal's p."}, "notes": ["Our DFT code projects the states on free atoms' orbitals, made orthogonal by Löwdin's method, and our own script averages over energy, so counts and shares are approximate.", "A shell's centre is the mean energy of the middle 80% of its filled states, over all its element's atoms, and its marks are the means around their 10% and 90% points. Its count includes its share of the bonds, so a formally empty shell has one too.", "Energies are from the valence-band top, and states are counted down to −12 eV, or −17 for Cl 3p. A shell may have gaps between its marks, so its centre is a mean and needn't be a level. Weight in a distant band can pull a mark far out, and the centre too.", "The shares of the highest filled and the lowest empty state are means over any states that are degenerate with them. Those within 0.3 eV can differ, since a flatter band nearby can outweigh that state.", "The empty d shell of Ca is projected on for the shares, and not for the counts.", "The d shell of Ca is wide enough to take in part of the neighbours' states, so its weight in the filled states can be too high.", "The remaining notes are on the crystal's structure and ground state.", "r²SCAN+rVV10 puts Cu's and Ag's filled d levels too high, so such a compound's gap is typically 1 to 2 eV too narrow, and can close."], "caution": "Some of these results are doubtful; see the notes after them.", "values": {"filled_shells": {"Ag 4d": {"electrons_per_atom": 9.9, "centre_eV": -1.55, "lower_mark_eV": -3.2, "upper_mark_eV": -0.3}, "Cl 3p": {"electrons_per_atom": 5.7, "centre_eV": -2.18, "lower_mark_eV": -3.4, "upper_mark_eV": -0.5}}, "shares_within_0.3_eV_of_the_valence_band_top_percent": {"Ag 4d": 56, "Cl 3p": 41, "Ca 3d": 1, "the rest": 2}, "shares_within_0.3_eV_of_the_conduction_band_bottom_percent": {"Cl 3p": 13, "Ag 4d": 3, "Ca 3d": 1, "the rest": 83}, "shares_of_the_highest_filled_state_percent": {"Ag 4d": 56, "Cl 3p": 42, "the rest": 1}, "shares_of_the_lowest_empty_state_percent": {"Cl 3p": 11, "Ag 4d": 3, "the rest": 86}}, "structure": {"cell": {"a": 7.129, "b": 12.4, "c": 6.347, "beta": 113.17}, "sites": [["Ag", "4i", 0.0927, 0, 0.252], ["Ca", "4g", 0, 0.3315, 0], ["Cl", "4i", 0.267, 0, 0.7446], ["Cl", "8j", 0.2354, 0.3226, 0.7513]], "relaxed_in": "r²SCAN+rVV10", "starting_structure": "a calculated one from the Alexandria database"}, "ground_state": {"method": "r²SCAN+rVV10", "program": "our DFT code", "energy_above_hull_meV_per_atom": 35, "magnetic_order": "none"}, "notes_on_the_results": {"notes": ["The rest of the states lies in shells that aren't named, such as most elements' outer s, or in no orbital, as between the atoms. At the conduction-band bottom it is so large that the named shells are a poor description. Most metals' empty p shells aren't projected on, so their neighbours' counts and shares take in part of that weight."]}, "run_times": {"this_property": ["Our DFT code, r²SCAN+rVV10 single point with density of states, 2 runs (10 atoms, 5×5×5 k-mesh, 10×10×10 k-mesh for the density of states): 15 to 17 s each on 16 vCPUs (AMD EPYC).", "Of these, the runs added for the analysis of the shells (methods run: r²SCAN+rVV10) used 4.5 vCPU-minutes.", "Of these, the runs added for the analysis of the band edges (methods run: r²SCAN+rVV10) used 4.0 vCPU-minutes.", "A calculation may also rest on runs that weren't added for it."]}}